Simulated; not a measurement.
{"property": "core-level binding energies and their shifts (XPS)", "surface": "bare Mo(110)", "species": "AlMeCl2 (dichloro(methyl)aluminium), adsorbed whole. Its Al is bonded to 2 Mo of the surface; 1 of its Cl is bonded to 1 Mo of the surface; 1 of its Cl is bonded to 2 Mo of the surface.", "structure_from": "r²SCAN+rVV10 in our DFT code relaxed it, after a search with a learned potential. It's the lowest structure found in which the adsorbate stays whole, but the search also met a lower product of a reaction. In that functional it lies at -2.65 eV from the clean slab and the free adsorbate.", "series": ["Core levels after adsorption of the methylaluminium chlorides on bare Mo(110), changing the number of Cl", "Core levels after adsorption of compounds of Al on bare Mo(110), changing the ligands", "Core levels after adsorption of AlMeCl2 on the close-packed faces of bare metals, changing the metal", "Core levels after adsorption of AlMeCl2 on the metals, nitrides and oxides that meet in selective deposition, changing the surface"], "slab": "The slab was cut from the bulk crystal, with 4 atomic layers. The lowest 2 are held at the bulk's places. Here its cell has 64 Mo, Al, C, 3 H and 2 Cl in all, on 1.12 nm², which makes 0.89 of the added species per nm².", "definition": "A binding energy is the energy that takes one electron out of that atom's core shell, with the other electrons relaxed and the nuclei held, as in the main line of an X-ray photoelectron spectrum (XPS). It counts from the Fermi level. For a shift from a gas, the clean face's work function is added. A shift is this line less the other, so that a positive one is a higher binding energy. Its initial-state part is the change in the depth of the shell's Kohn–Sham level without a hole, and its final-state part is the rest, which is negative where the hole is better screened. Satellites, multiplets and vibrations are left out.", "method": "Plane-wave PAW DFT in VASP 6.6.1, in r²SCAN, RPBE and PBEsol, all on that one structure, with a cutoff of 450 eV, real-space projectors, Gaussian smearing of 0.15 eV, a Γ-centred 3×3 mesh, and the Coulomb kernel cut off across the vacuum. The PAW files are Mo_sv, Al_GW, C, H and Cl_GW. Each energy is the difference of two self-consistent total energies, with and without the hole (ΔSCF). The hole is spherical and has no spin, and the rest of the core is frozen. The runs have no spin. The electron goes to the Fermi level. Our own classical correction, for a charge and its mirror image with the calculated dipole, takes out the repulsion of the hole's periodic images. Charges are Bader's, from critic2, and count the hole's own. They're only a rough guide to a shift, since a hole makes its atom's basin swell, and the border between two atoms of one element moves easily. So a species' gain of Bader electrons overstates what the hole draws from the slab, most of all where its atom is bonded to the surface. A bond here is a distance within about 0.4 Å of the sum of two covalent radii.", "scale": "The calculation gives only differences, so each functional is made to match one measured line of each element, which no shift depends on: Al 2p3/2 at 72.7 eV from the Fermi level in aluminium (as given by Preobrajenski et al., 2021); Cl 2p3/2 at 207.39 eV in HCl gas (as given by Beach, 1985); C 1s at 290.84 eV in CH4 gas (as given by Wang and Chong, 2025); Mo 3d5/2 at 227.9 eV from the Fermi level in molybdenum (as given by the X-Ray Data Booklet).", "known_errors": "Our lab check was on faces of metals, clean and with atoms or small molecules. r²SCAN missed 19 measured shifts of the substrate's own top atoms by 0.07 eV on average, or 20% of their mean size (RPBE by 0.06 eV and PBEsol by 0.06 eV), and by 0.1 at most, and had the right sign in 15 of the 15 of 0.2 eV or more. It missed 34 binding energies by 0.20 eV on average, or 0.05% (RPBE by 0.26 eV and PBEsol by 0.27 eV), and by 0.7 at most. In a change of those from one species or surface to another it missed by 0.29 eV, or 23% of the changes' mean size. That met our own marks. It had no case like this one, with such a species on this sort of substrate, so these values' errors may be larger. The scale of Al is set in a metallic crystal, and carries over to other materials less well. On such scales r²SCAN's binding energies of gases were off from measurements by -0.1 to +0.1 eV for Sn, -1.2 to -0.3 eV for Ti, -1.1 to -0.3 eV for Cr, +0.3 to +0.4 eV for Fe and +0.2 to +0.9 eV for Co (at most 0.3%), and no other element was tested. A distance between such a line and another element's has that error too, and shifts between like compounds should be surer. On the molecules by which we chose the PAW files, r²SCAN's shifts differed on average from those of all-electron PySCF, whose whole core relaxes, by 0.15 eV for Al (6%; 6 molecules; 0.09 eV in the final-state part alone), 0.09 eV for Cl (3%; 7 molecules; 0.03 eV in the final-state part alone), 0.05 eV for C (1%; 10 molecules; 0.03 eV in the final-state part alone) and 0.17 eV for Mo (3%; 4 molecules; 0.04 eV in the final-state part alone). In tests on Al, Cu or Ru, a line moved by 0.02 eV on average and 0.07 at most with the holes twice as far apart, at the same coverage (6 holes, in PBEsol); by 0.01 eV on average and 0.02 at most with a finer k-mesh (6 holes, in PBEsol); by 0.04 eV on average and 0.14 at most with a cutoff of 600 eV and exact projectors (6 holes, in r²SCAN). At the top of a tall species the holes' distance moved one by 0.11 eV. No thicker slab of a metal was tested. No shift of a surface species from a free molecule was checked against measurements, and such a one also has the error of the face's vacuum level. The lines are for this coverage, and include the field of the species in the other cells. In three PBEsol tests outside metals, a quarter of the coverage moved a line by 0.14 to 0.37 eV, or 14 to 27% of the species' change to the vacuum level. A line also depends on its structure: bonds 0.02 Å shorter moved one molecule's Hf 4f by 0.22 eV.", "substrate": {"about": "Its own lines are of a hole in a supercell of 64 atoms of the bulk crystal, at the slab's calculated lattice. The scales' crystals have lattices of their own, so even a pure metal's line can differ a little from the one that sets its scale.", "binding_energy_eV": {"Mo 3d5/2": {"r²SCAN": 227.9, "RPBE": 227.9, "PBEsol": 227.9}}, "clean_face's_work_function_eV": {"r²SCAN": 4.63, "RPBE": 4.45, "PBEsol": 4.74}, "work_function_with_the_species_in_r²SCAN_eV": 4.57}, "lines": [{"line": "Al 2p3/2", "atom": "Al1", "which_is": "Al in AlMeCl2, bonded to C and 2 Cl, and to 2 Mo of the surface", "atoms_like_it_with_itself": 1, "bond_lengths_ang": {"C": [1.95], "Cl": [2.3, 2.45], "surface Mo": [2.63, 2.95]}, "height_over_the_clean_face's_outermost_heavy_atom_ang": 2.4, "binding_energy_eV": {"r²SCAN": 73.21, "RPBE": 73.21, "PBEsol": 73.17}, "shifts": [{"from": "free AlMeCl2's Al bonded to C and 2 Cl", "eV": {"r²SCAN": -3.7, "RPBE": -3.7, "PBEsol": -3.48}, "initial-state_part_in_r²SCAN_eV": -0.64, "final-state_part_in_r²SCAN_eV": -3.06}], "in_r²SCAN": {"bader_charge_without_and_with_the_hole_e": [1.88, 1.23], "species'_gain_of_bader_electrons_with_the_hole": 1.34, "correction_for_the_hole's_images_already_included_eV": -0.01}}, {"line": "Cl 2p3/2", "atom": "Cl2", "which_is": "Cl in AlMeCl2, bonded to Al, and to 2 Mo of the surface", "atoms_like_it_with_itself": 1, "bond_lengths_ang": {"Al": [2.45], "surface Mo": [2.57, 2.66]}, "height_over_the_clean_face's_outermost_heavy_atom_ang": 2.3, "binding_energy_eV": {"r²SCAN": 199.33, "RPBE": 199.34, "PBEsol": 199.36}, "shifts": [{"from": "free AlMeCl2's Cl bonded to Al", "eV": {"r²SCAN": -1.93, "RPBE": -2.03, "PBEsol": -1.8}, "initial-state_part_in_r²SCAN_eV": 1.25, "final-state_part_in_r²SCAN_eV": -3.18}], "in_r²SCAN": {"bader_charge_without_and_with_the_hole_e": [-0.75, -0.15], "species'_gain_of_bader_electrons_with_the_hole": 0.61, "correction_for_the_hole's_images_already_included_eV": -0.01}}, {"line": "C 1s", "atom": "C3", "which_is": "C in AlMeCl2, bonded to 3 H and Al", "atoms_like_it_with_itself": 1, "bond_lengths_ang": {"H": [1.09, 1.09, 1.09], "Al": [1.95]}, "height_over_the_clean_face's_outermost_heavy_atom_ang": 4.1, "doubt": "The hole draws much of an electron from the slab, although it lies over 4 Å above the surface. That state may be weak in a spectrum, whose main line would then lie higher.", "binding_energy_eV": {"r²SCAN": 283.34, "RPBE": 283.43, "PBEsol": 283.42}, "shifts": [{"from": "free AlMeCl2's C bonded to 3 H and Al", "eV": {"r²SCAN": -2.4, "RPBE": -2.47, "PBEsol": -2.31}, "initial-state_part_in_r²SCAN_eV": -0.42, "final-state_part_in_r²SCAN_eV": -1.98}], "in_r²SCAN": {"bader_charge_without_and_with_the_hole_e": [-0.72, -1.36], "species'_gain_of_bader_electrons_with_the_hole": 0.73, "correction_for_the_hole's_images_already_included_eV": -0.17}}, {"line": "Cl 2p3/2", "atom": "Cl4", "which_is": "Cl in AlMeCl2, bonded to Al, and to Mo of the surface", "atoms_like_it_with_itself": 1, "bond_lengths_ang": {"Al": [2.3], "surface Mo": [2.54]}, "height_over_the_clean_face's_outermost_heavy_atom_ang": 2.6, "binding_energy_eV": {"r²SCAN": 198.95, "RPBE": 198.95, "PBEsol": 198.95}, "shifts": [{"from": "free AlMeCl2's Cl bonded to Al", "eV": {"r²SCAN": -2.32, "RPBE": -2.42, "PBEsol": -2.22}, "initial-state_part_in_r²SCAN_eV": 0.68, "final-state_part_in_r²SCAN_eV": -3.0}], "in_r²SCAN": {"bader_charge_without_and_with_the_hole_e": [-0.77, -0.13], "species'_gain_of_bader_electrons_with_the_hole": 0.68, "correction_for_the_hole's_images_already_included_eV": -0.02}}, {"line": "Mo 3d5/2", "atom": "Mo5", "which_is": "surface Mo bonded to 10 Mo, and to Cl and Al of the species", "atoms_like_it_with_itself": 1, "bond_lengths_ang": {"Mo": "2.69 to 3.16", "species Cl": [2.54], "species Al": [2.95]}, "height_over_the_clean_face's_outermost_heavy_atom_ang": 0.1, "binding_energy_eV": {"r²SCAN": 227.9, "RPBE": 227.87, "PBEsol": 227.88}, "shifts": [{"from": "the substrate's own line", "eV": {"r²SCAN": 0.0, "RPBE": -0.03, "PBEsol": -0.02}, "initial-state_part_in_r²SCAN_eV": 0.13, "final-state_part_in_r²SCAN_eV": -0.13}], "in_r²SCAN": {"bader_charge_without_and_with_the_hole_e": [0.17, -0.28], "correction_for_the_hole's_images_already_included_eV": 0.0}}, {"line": "Mo 3d5/2", "atom": "Mo6", "which_is": "surface Mo bonded to 10 Mo, and to Cl of the species", "atoms_like_it_with_itself": 2, "bond_lengths_ang": {"Mo": "2.67 to 3.21", "species Cl": [2.57]}, "height_over_the_clean_face's_outermost_heavy_atom_ang": 0.0, "binding_energy_eV": {"r²SCAN": 227.75, "RPBE": 227.74, "PBEsol": 227.74}, "shifts": [{"from": "the substrate's own line", "eV": {"r²SCAN": -0.15, "RPBE": -0.16, "PBEsol": -0.15}, "initial-state_part_in_r²SCAN_eV": -0.01, "final-state_part_in_r²SCAN_eV": -0.14}], "in_r²SCAN": {"bader_charge_without_and_with_the_hole_e": [0.15, -0.28], "range_of_the_like_atoms'_initial-state_shifts_from_this_one_eV": [0.0, 0.07], "correction_for_the_hole's_images_already_included_eV": 0.0}}, {"line": "Mo 3d5/2", "atom": "Mo7", "which_is": "surface Mo bonded to 10 Mo, and to Al of the species", "atoms_like_it_with_itself": 1, "bond_lengths_ang": {"Mo": "2.61 to 3.21", "species Al": [2.63]}, "height_over_the_clean_face's_outermost_heavy_atom_ang": -0.1, "binding_energy_eV": {"r²SCAN": 227.44, "RPBE": 227.45, "PBEsol": 227.45}, "shifts": [{"from": "the substrate's own line", "eV": {"r²SCAN": -0.46, "RPBE": -0.45, "PBEsol": -0.45}, "initial-state_part_in_r²SCAN_eV": -0.41, "final-state_part_in_r²SCAN_eV": -0.05}], "in_r²SCAN": {"bader_charge_without_and_with_the_hole_e": [-0.48, -0.94], "correction_for_the_hole's_images_already_included_eV": 0.0}}], "agreement_of_the_functionals": {"shifts_whose_sign_they_agree_on": 6, "shifts_whose_sign_they_disagree_on": 0, "other_shifts_within_0.1_eV_of_zero_in_one_or_more": 1, "their_mean_span": "0.13 eV, or 8% of the shifts' mean size"}, "clean_face's_top_atoms'_binding_energies_in_r²SCAN_eV": ["Mo bonded to 10 Mo, 0.0 Å deep: 227.71", "Mo bonded to 14 Mo, 2.1 Å deep: 228.03"], "structure": {"about": "In Å, with z along the outward normal. The atoms with lines are numbered, and the rest of the species and the slab's nearest atoms follow.", "cell_ang": [[10.891, 0.0, 0.0], [-3.63, 10.268, 0.0], [0.0, 0.0, 22.0]], "atoms": ["Al1 0.00 0.00 0.00", "Cl2 0.23 -2.43 -0.11", "C3 0.79 0.42 1.73", "Cl4 -2.27 0.30 0.25", "Mo5 -1.87 0.31 -2.26", "Mo6 -1.01 -2.23 -2.36", "Mo7 0.86 0.37 -2.46", "H 1.84 0.14 1.75", "H 0.28 -0.11 2.54", "H 0.71 1.49 1.93", "Mo 1.77 1.63 -4.56", "Mo -0.08 -0.97 -4.52", "Mo 1.75 -2.28 -2.30", "Mo -1.89 -3.53 -4.52", "Mo 3.55 0.32 -2.36", "Mo -3.70 -2.26 -2.40", "Mo -0.07 2.90 -2.38", "Mo -2.79 2.89 -2.40", "Mo -2.79 -0.96 -4.51", "Mo -0.98 1.61 -4.53", "Mo -4.63 0.32 -2.39", "Mo -0.07 -4.84 -2.41", "Mo 2.66 -0.96 -4.52", "Mo 2.66 2.88 -2.40", "Mo 0.84 -3.52 -4.50", "Mo -2.81 -4.82 -2.39", "Mo -3.69 1.60 -4.51"]}, "run_times": ["the ground state of a slab in VASP, in PBEsol and then RPBE and then r²SCAN (71 atoms): 2,305 s on 16 vCPUs (Intel Xeon).", "a core hole of a slab in VASP, in PBEsol and then RPBE and then r²SCAN, 7 runs (71 atoms): 1,800 to 3,764 s each on 16 vCPUs (AMD EPYC, Intel Xeon)."]}